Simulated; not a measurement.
{"formula": "RhI3", "space_group": "C2/m", "property": "refractive index and optical absorption", "method": {"name": "r²SCAN with spin–orbit coupling, by independent particles, with the shift that would give HSE06's gap without the coupling, and without excitons, local fields or phonons", "program": "dft", "known_error": "In our tests it missed 15 measured gaps of compounds of Tl, Pb or Bi by 0.4 eV on average, mostly too low, and eight refractive indices were 4% too high."}, "notes": ["Each transition is smeared by 0.1 eV, which limits how well an onset is placed.", "Local fields would lower the index and the absorption most for light polarised perpendicular to its layers. In our tests on four layered semiconductors, that index less the one within the layers was 0.2 to 0.6 too high, so a large birefringence may be half the real one, and a small one many times too small or of the wrong sign.", "The onsets share the error of HSE06's gap. In our tests on 13 compounds of Ru, Rh or Os without moments, to which it gave under 2.3 eV, HSE06's gap was always wider than the measured one, by 0.35 eV on average.", "The remaining notes are on the crystal's structure and ground state.", "In our tests on compounds of Rh, Ir, Pd, Pt or Au with oxygen or a halogen, the gap in r²SCAN+rVV10 was typically 30 to 50% narrower than HSE06's, which may itself be too wide.", "With spin–orbit coupling a gap in r²SCAN+rVV10 is usually too narrow, so it needn't be nearer the real one than the gap without."], "structure": {"cell": {"a": 6.799, "b": 11.774, "c": 6.837, "beta": 107.87}, "sites": [["Rh", "4g", 0, 0.1666, 0], ["I", "4i", 0.2187, 0, 0.234], ["I", "8j", 0.2471, 0.3238, 0.2309]], "relaxed_in": "r²SCAN+rVV10", "starting_structure": "a calculated one from the Materials Project"}, "values": {"refractive_index_at_long_wavelengths": 2.89, "electronic_permittivity": 8.36, "refractive_index_at_589_nm": 3.92, "refractive_index_at_589_nm_by_polarisation": {"nearly perpendicular to the ab plane": 3.66, "at 3° from a": 4.02, "along b": 4.07}, "birefringence_at_long_wavelengths": 0.239, "birefringence_at_589_nm": 0.409, "abbe_number": null, "onset_of_direct_absorption_at_1_per_μm_eV": 1.84, "onset_above_band_gap_eV": 0.09, "onset_of_direct_absorption_at_10_per_μm_eV": 2.07, "direct_absorption_at_589_nm_per_μm": 12, "efficiency_of_an_ideal_solar_cell_0.5_μm_thick_by_direct_absorption_percent": 24.8}, "ground_state": {"method": "r²SCAN+rVV10", "program": "dft", "energy_above_hull_meV_per_atom": 0, "magnetic_order": "none"}, "notes_on_the_results": {"notes": ["Every transition is moved up by 0.73 eV, which without the coupling would make the least direct gap 2.01 eV, as in HSE06. The coupling narrows r²SCAN's least direct gap by 0.20 eV, to 1.07 eV, which the shift makes 1.80 eV. It narrows r²SCAN's band gap by 0.15 eV, and the same change turns the 1.90 eV in HSE06 into 1.75 eV.", "The polarisations' onsets lie close together: their spread, from where one reaches 1 per μm to where all do, is 0.05 eV.", "Up to 9 eV, the mean ε₂, smoothed by 0.1 eV, has peaks of 9.9 at 2.6 eV, 10 at 3.3 eV and 3.1 at 5.9 eV.", "Light of 589 nm lies above the direct gap, so the index there is the real part of a complex one, which we haven't tested and which can change fast with the wavelength. The mean index doesn't rise from 656 nm to 486, where it is 3.68 and 3.44, so it has no Abbe number.", "Sunlight (AM1.5G) offers 21.1 mA/cm² above the band gap of 1.75 eV, of which a film 500 nm thick on a mirror, with no reflection at its front, absorbs 18.6 by direct transitions. With only the radiative loss of a perfect absorber with that gap, a film's efficiency would be 24.8%.", "Without the coupling, by the same functional and shift, absorption would reach 1 per μm at 2.01 eV, which is 0.11 eV above its band gap of 1.90 eV; at 589 nm the absorption would be 3.4 per μm and the index 3.74; a film's efficiency would be 20.8%.", "HSE06's own gap with the coupling is 1.51 eV, where this spectrum takes 1.75."]}, "run_times": {"this_property": ["r²SCAN single point, 2 runs (8 atoms): 5 s (32 k-points) and 13 s (160 k-points) on 4 vCPUs (Intel Xeon).", "r²SCAN single point with band energies, 3 runs (8 atoms, 32 k-points): from 12 s (bands at 34 k-points) to 15 s (bands at 69 k-points) on 4 vCPUs (Intel Xeon), summing to 40 s.", "HSE06 single point with band energies (8 atoms, 63 k-points, bands at 7 k-points): 31 s on 16 vCPUs (Intel Xeon).", "r²SCAN+SOC single point with band energies (8 atoms, 32 k-points, with a search for the band edges over many further k-points): 53 s on 16 vCPUs (Intel Xeon).", "r²SCAN+SOC single point with independent-particle optics (8 atoms, 45 k-points, 1,215-point k-mesh for the optics, 248 bands): 11 min on 16 vCPUs (Intel Xeon).", "r²SCAN single point with independent-particle optics (8 atoms, 45 k-points, 1,215-point k-mesh for the optics, 124 bands): 32 s on 16 vCPUs (AMD EPYC).", "r²SCAN single point with independent-particle optics (8 atoms, 4×4×4 k-mesh, 124 bands, k·p interpolation between the k-points): 79 s on 4 vCPUs (Intel Xeon).", "Together these used 3.6 vCPU-hours."]}}